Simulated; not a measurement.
{"material": "amorphous Sc₀.₇Mg₀.₃O₁.₃₅ on SiGe₃", "family": "amorphous insulators on silicon, germanium and other cubic channels", "design": {"channel": "SiGe3", "host": "Sc", "guest": "Mg", "share": 0.3, "nitrogen": 0}, "what": "one cell of amorphous Sc₀.₇Mg₀.₃O₁.₃₅", "formula": "Mg14Sc34O65", "method": "Quenched from the melt with the learned potential PET-MAD, which also gave the vibrations, and relaxed with its cell in r²SCAN (our DFT code). The gap with vibrations is from one snapshot, so its difference from the gap at rest is noisy. A gap is at Γ. It passes over one filled level for every 20 anions, and up to as many empty ones that are spread over fewer than ten atoms. Our DFT code is version 0.2.0, and VASP is version 6.6.1, in our patched build r10. PET-MAD gives forces in two ways, as the gradient of its energy and by a quicker direct prediction, which needn't agree with it. This cell was quenched with the gradient, and the glasses in the method's own check against measurements with the direct forces. The optical permittivity is from r²SCAN in VASP.", "check_against_measurements": {"summary": "This method failed its check, against internal photoemission from one group on 12 channels and photoemission from seven groups on silicon. Between channels, a change in the insulator's conduction edge over the channel's valence edge was 0.68 eV off (root mean square), where 0.5 was allowed and predicting no change gives 0.70. A change of insulator was 0.69 eV off for electrons, against 0.64, and 0.87 for holes, against 0.92. Without silica, both were about twice as far off as predicting no change. Against internal photoemission, the conduction edges of insulators other than silica lay 0.5 eV too low on silicon, on average, and 0.5 eV too high on germanium. Barriers for holes were 0.7 eV too high on average, and Al₂O₃'s and HfO₂'s on silicon 0.9 to 2.3 eV too high. Nine of the alloy channels weren't compared, SiGe among them. The channel's gap, which the barrier for electrons subtracts, is unchecked, as are the density, the permittivity and the bonds.", "properties": {}}, "caveats": ["By our own rule, a cell is partly crystallised if its cations' strongest Bragg peak is over half a perfect crystal's. Glassy ones have 0.15 to 0.4 of it, and some lie between.", "The hybrid's gaps of these glasses can miss those of real films by about 2 eV either way. Silica's is 9.9 eV against a measured 8.9 (Afanas'ev and Stesmans, 2000)."], "quench_ps": 15.3, "partly_crystallised": false, "density_g_cm3": 3.541, "optical_permittivity_zz": 3.874, "gap_ev": {"r2scan": 4.436, "hse06": 5.603, "dielectric_dependent_pbe0": 6.419, "dielectric_dependent_pbe0_with_vibrations": 6.247}, "cations": {"Mg": {"anions_around": 4.714, "median_bond_angstrom": 2.023}, "Sc": {"anions_around": 5.706, "median_bond_angstrom": 2.096}}, "largest_force_left_ev_angstrom": 0.037, "structure_from_learned_potential": {"lattice_angstrom": [[11.094, 0.0, 0.0], [0.0, 11.094, 0.0], [0.0, 0.0, 11.094]], "sites_fractional": [["O", 0.787, 0.062, 0.6965], ["O", 0.9459, 0.6912, 0.9334], ["O", 0.8686, 0.5254, 0.16], ["Sc", 0.4639, 0.0834, 0.5416], ["O", 0.9216, 0.2384, 0.893], ["Sc", 0.7261, 0.8903, 0.6712], ["Sc", 0.2485, 0.77, 0.7941], ["O", 0.6816, 0.6514, 0.3355], ["Sc", 0.5075, 0.254, 0.757], ["Sc", 0.0914, 0.5705, 0.9098], ["Sc", 0.8811, 0.8586, 0.9212], ["O", 0.3509, 0.1872, 0.6461], ["O", 0.2537, 0.1581, 0.9687], ["O", 0.9079, 0.4819, 0.866], ["O", 0.7744, 0.4533, 0.4351], ["Sc", 0.2716, 0.5995, 0.1207], ["Mg", 0.2848, 0.3417, 0.9623], ["Sc", 0.9923, 0.0151, 0.7003], ["O", 0.1609, 0.7418, 0.4847], ["Sc", 0.4186, 0.0945, 0.0182], ["O", 0.4906, 0.6887, 0.8935], ["Mg", 0.7149, 0.9552, 0.4103], ["Mg", 0.7609, 0.7609, 0.2224], ["Sc", 0.2496, 0.8574, 0.0616], ["O", 0.3583, 0.947, 0.6042], ["O", 0.5719, 0.8077, 0.7146], ["O", 0.7329, 0.6092, 0.7293], ["O", 0.5857, 0.228, 0.5685], ["Sc", 0.7299, 0.4234, 0.792], ["O", 0.6572, 0.905, 0.2545], ["O", 0.1308, 0.3892, 0.8742], ["O", 0.7125, 0.9288, 0.8909], ["Mg", 0.9837, 0.3692, 0.9955], ["O", 0.929, 0.7507, 0.3023], ["O", 0.7785, 0.8137, 0.5105], ["O", 0.3129, 0.4527, 0.5646], ["Sc", 0.0188, 0.6065, 0.2355], ["O", 0.011, 0.2422, 0.1149], ["Mg", 0.645, 0.2864, 0.0481], ["O", 0.2152, 0.6956, 0.9622], ["O", 0.6639, 0.2548, 0.8564], ["Mg", 0.4262, 0.3853, 0.2007], ["O", 0.7574, 0.1324, 0.0672], ["O", 0.3333, 0.9933, 0.1701], ["O", 0.0852, 0.4054, 0.6163], ["Sc", 0.5261, 0.8711, 0.8865], ["Sc", 0.1906, 0.9115, 0.5365], ["Mg", 0.9582, 0.7769, 0.4801], ["Mg", 0.4996, 0.6187, 0.3402], ["O", 0.4806, 0.3759, 0.381], ["O", 0.7542, 0.1349, 0.4061], ["O", 0.923, 0.6118, 0.5521], ["Sc", 0.0015, 0.8915, 0.1973], ["O", 0.5536, 0.512, 0.2007], ["Sc", 0.4796, 0.8826, 0.2197], ["Sc", 0.5992, 0.2406, 0.3668], ["O", 0.1017, 0.9603, 0.0606], ["O", 0.545, 0.6181, 0.5334], ["Sc", 0.7842, 0.1178, 0.8826], ["Sc", 0.9949, 0.3048, 0.7404], ["O", 0.6862, 0.6955, 0.0677], ["O", 0.9447, 0.0361, 0.2828], ["Sc", 0.5363, 0.6222, 0.7329], ["Sc", 0.5377, 0.5907, 0.0396], ["Sc", 0.7339, 0.6266, 0.5061], ["Mg", 0.7024, 0.9661, 0.09], ["O", 0.3533, 0.6954, 0.6698], ["O", 0.4672, 0.1109, 0.3619], ["O", 0.9699, 0.2747, 0.3589], ["O", 0.8341, 0.3535, 0.6565], ["O", 0.1581, 0.9191, 0.7203], ["Sc", 0.7757, 0.1974, 0.5794], ["O", 0.8548, 0.8719, 0.1018], ["Mg", 0.2028, 0.5967, 0.5971], ["O", 0.1964, 0.0589, 0.4135], ["Sc", 0.9148, 0.648, 0.7314], ["O", 0.4687, 0.084, 0.836], ["O", 0.9513, 0.0153, 0.8809], ["Sc", 0.0186, 0.1097, 0.4316], ["O", 0.3986, 0.7417, 0.1323], ["O", 0.1031, 0.5029, 0.0969], ["O", 0.5653, 0.4368, 0.7104], ["Sc", 0.8082, 0.5858, 0.001], ["Sc", 0.2478, 0.333, 0.6895], ["O", 0.1119, 0.644, 0.745], ["O", 0.5917, 0.9571, 0.5383], ["Sc", 0.8577, 0.188, 0.2246], ["O", 0.3687, 0.4733, 0.0503], ["Sc", 0.7212, 0.4842, 0.2645], ["O", 0.3712, 0.3485, 0.8147], ["O", 0.0789, 0.4903, 0.3577], ["O", 0.3235, 0.5672, 0.2986], ["O", 0.8938, 0.8287, 0.7321], ["O", 0.1515, 0.7489, 0.2007], ["Sc", 0.9532, 0.4293, 0.4871], ["Mg", 0.4942, 0.4362, 0.5464], ["Sc", 0.3039, 0.128, 0.289], ["Mg", 0.2615, 0.7257, 0.3419], ["O", 0.3296, 0.9058, 0.8982], ["Mg", 0.0875, 0.3458, 0.2392], ["O", 0.4777, 0.2396, 0.1014], ["O", 0.0109, 0.9454, 0.5252], ["Sc", 0.2865, 0.0581, 0.775], ["O", 0.5317, 0.9517, 0.0517], ["O", 0.2591, 0.3025, 0.267], ["O", 0.4222, 0.7943, 0.3784], ["Sc", 0.0711, 0.125, 0.9712], ["Mg", 0.2762, 0.4284, 0.3944], ["O", 0.6695, 0.4669, 0.9729], ["O", 0.1258, 0.1579, 0.7642], ["Sc", 0.4698, 0.8069, 0.5578], ["O", 0.7055, 0.3036, 0.2257], ["O", 0.9646, 0.1713, 0.5939]]}, "structure_after_r2scan": {"lattice_angstrom": [[11.018, 0.124, -0.127], [0.124, 11.096, 0.006], [-0.127, 0.006, 11.161]], "sites_fractional": [["O", 0.7842, 0.0637, 0.6959], ["O", 0.9428, 0.6895, 0.9266], ["O", 0.8395, 0.5737, 0.1665], ["Sc", 0.4673, 0.0968, 0.5371], ["O", 0.922, 0.2373, 0.8869], ["Sc", 0.7237, 0.8933, 0.6788], ["Sc", 0.2704, 0.7571, 0.8059], ["O", 0.6731, 0.6566, 0.3383], ["Sc", 0.5061, 0.2591, 0.7635], ["Sc", 0.0887, 0.5701, 0.9109], ["Sc", 0.8901, 0.8608, 0.923], ["O", 0.3499, 0.1943, 0.6463], ["O", 0.253, 0.1758, 0.0171], ["O", 0.8981, 0.4857, 0.8733], ["O", 0.7804, 0.4618, 0.4348], ["Sc", 0.2631, 0.6011, 0.125], ["Mg", 0.2768, 0.3432, 0.9608], ["Sc", 0.998, 0.002, 0.7024], ["O", 0.1599, 0.7386, 0.4797], ["Sc", 0.4217, 0.0964, 0.0272], ["O", 0.449, 0.6727, 0.876], ["Mg", 0.7155, 0.9532, 0.4132], ["Mg", 0.7661, 0.7527, 0.2295], ["Sc", 0.2492, 0.8595, 0.0604], ["O", 0.3628, 0.9595, 0.6023], ["O", 0.5724, 0.805, 0.7244], ["O", 0.7341, 0.6076, 0.7237], ["O", 0.5824, 0.2303, 0.59], ["Sc", 0.7348, 0.4213, 0.7895], ["O", 0.6613, 0.9023, 0.2557], ["O", 0.1235, 0.3877, 0.8727], ["O", 0.7183, 0.9289, 0.89], ["Mg", 0.9815, 0.3678, 0.9865], ["O", 0.9306, 0.7572, 0.3131], ["O", 0.7782, 0.8131, 0.5179], ["O", 0.3217, 0.4569, 0.5585], ["Sc", 0.0096, 0.6122, 0.2365], ["O", 0.0102, 0.2462, 0.1119], ["Mg", 0.655, 0.2886, 0.0427], ["O", 0.2081, 0.696, 0.9695], ["O", 0.6658, 0.2567, 0.8618], ["Mg", 0.421, 0.3945, 0.2112], ["O", 0.7648, 0.1253, 0.0662], ["O", 0.3365, 0.988, 0.1706], ["O", 0.0888, 0.3878, 0.61], ["Sc", 0.5461, 0.8361, 0.9102], ["Sc", 0.1959, 0.9046, 0.5369], ["Mg", 0.9611, 0.7752, 0.4866], ["Mg", 0.4961, 0.6229, 0.3437], ["O", 0.5283, 0.3743, 0.3669], ["O", 0.7408, 0.136, 0.3999], ["O", 0.9289, 0.6099, 0.5563], ["Sc", 0.0007, 0.8893, 0.2019], ["O", 0.5462, 0.5264, 0.1916], ["Sc", 0.4811, 0.8779, 0.2198], ["Sc", 0.597, 0.222, 0.307], ["O", 0.097, 0.9616, 0.0666], ["O", 0.5467, 0.6178, 0.5319], ["Sc", 0.7864, 0.115, 0.8802], ["Sc", 0.0011, 0.2876, 0.7335], ["O", 0.6499, 0.7133, 0.0152], ["O", 0.9421, 0.0339, 0.2851], ["Sc", 0.5304, 0.6178, 0.719], ["Sc", 0.5191, 0.5764, 0.023], ["Sc", 0.7355, 0.6295, 0.5078], ["Mg", 0.7078, 0.9625, 0.093], ["O", 0.3548, 0.7076, 0.6538], ["O", 0.4571, 0.1123, 0.3593], ["O", 0.9759, 0.2717, 0.3584], ["O", 0.836, 0.3485, 0.6544], ["O", 0.1675, 0.9076, 0.7171], ["Sc", 0.7669, 0.1969, 0.5746], ["O", 0.8544, 0.8526, 0.1019], ["Mg", 0.2144, 0.6099, 0.5967], ["O", 0.1952, 0.0525, 0.4081], ["Sc", 0.9147, 0.6477, 0.7319], ["O", 0.453, 0.1063, 0.8517], ["O", 0.9565, 0.0149, 0.8805], ["Sc", 0.02, 0.1058, 0.434], ["O", 0.393, 0.7406, 0.1321], ["O", 0.0903, 0.5038, 0.1001], ["O", 0.5667, 0.4376, 0.7094], ["Sc", 0.7936, 0.5993, 0.9934], ["Sc", 0.2557, 0.3449, 0.6855], ["O", 0.1239, 0.6348, 0.7477], ["O", 0.5935, 0.9615, 0.5419], ["Sc", 0.8697, 0.1894, 0.2161], ["O", 0.3575, 0.4683, 0.0555], ["Sc", 0.7085, 0.485, 0.2694], ["O", 0.3703, 0.3612, 0.8204], ["O", 0.0727, 0.4912, 0.3558], ["O", 0.3226, 0.5645, 0.3024], ["O", 0.8983, 0.8302, 0.7336], ["O", 0.146, 0.7463, 0.2022], ["Sc", 0.9537, 0.4283, 0.4867], ["Mg", 0.512, 0.4184, 0.5375], ["Sc", 0.2941, 0.127, 0.2823], ["Mg", 0.261, 0.7277, 0.3414], ["O", 0.3321, 0.9056, 0.9028], ["Mg", 0.0877, 0.3482, 0.2353], ["O", 0.5024, 0.2322, 0.1314], ["O", 0.0153, 0.9411, 0.5259], ["Sc", 0.2966, 0.0478, 0.7631], ["O", 0.5355, 0.9496, 0.054], ["O", 0.261, 0.3085, 0.2791], ["O", 0.4199, 0.7976, 0.3798], ["Sc", 0.0784, 0.1251, 0.9724], ["Mg", 0.2486, 0.4397, 0.3988], ["O", 0.6652, 0.4695, 0.971], ["O", 0.1349, 0.1438, 0.7824], ["Sc", 0.4753, 0.8168, 0.5583], ["O", 0.7293, 0.3135, 0.2074], ["O", 0.9667, 0.1601, 0.5983]]}, "run_times": ["r²SCAN and HSE06 on the channel's crystal in our DFT code (8 atoms): 227 s on 16 vCPUs (AMD EPYC).", "melt and quench of the insulator on the channel with PET-MAD, 10 runs (238 atoms): 655 to 1,676 s each on 16 vCPUs (AMD EPYC, Intel Xeon).", "r²SCAN relaxation of the stack in our DFT code, 10 runs (238 atoms): 207 to 907 s each on 16 vCPUs (AMD EPYC, Intel Xeon).", "melt, quench and vibrations of the glass with PET-MAD, on its energy's gradient, 6 runs (113 atoms): 3,272 to 5,153 s each on 4 vCPUs (AMD EPYC, Intel Xeon).", "r²SCAN relaxation of the glass in our DFT code, 6 runs (113 atoms): 91 to 219 s each on 16 vCPUs (AMD EPYC).", "levels of the glass in our DFT code, once with HSE06 and twice with dielectric-dependent PBE0, 6 runs (113 atoms): 243 to 772 s each on 16 vCPUs (AMD EPYC, Intel Xeon)."]}